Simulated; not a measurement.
{"title": "Ligand's substitution by a radical, on AlN(10-10), with one NH₂ on each top Al and one H on each top N: first AlMe₂Cl monomer binds at N–H and loses Me as CH₄; and in this step the radical NH₂ replaces the grafted group's Me, which leaves as a radical", "sort": "ligand's substitution by a radical", "process": "Steps of this sort occur in a plasma's half-cycle of atomic layer deposition. These molecules and this surface are one of many combinations that were calculated for comparison, and need not be a working process.", "equation": "N–AlMeCl* + NH₂ → N–AlCl(NH₂)* + Me", "notation": "A star marks what is bound to the surface. The atoms before a grafted atom count the surface's hydrogens that its ligands have taken, and it may be bonded to more. Me is methyl.", "surface": "AlN(10-10), with one NH₂ on each top Al and one H on each top N, carrying the product of N–H* + AlMe₂Cl → N–AlMeCl* + CH₄. Its Al atom is bonded to one N and one NH₂ of the face's own", "molecules": ["AlMe₂Cl, chlorodimethylaluminium (DMAC)", "NH₂, amino radical"], "series": [{"series": "on AlN(10-10), with one NH₂ on each top Al and one H on each top N: first a precursor of Al binds at N–H and loses Me as CH₄; and in this step the radical NH₂ replaces the grafted group's Me, which leaves as a radical", "what_changes": "the rest of the precursor", "here": "AlMe₂Cl monomer"}, {"series": "on AlN(10-10), with one NH₂ on each top Al and one H on each top N: first AlMe₂Cl monomer binds at N–H and loses Me as CH₄; and in this step the radical NH₂ replaces the grafted group's L, which leaves as a radical", "what_changes": "which ligand L reacts", "here": "Me"}, {"series": "on AlN(10-10), with one NH₂ on each top Al and one H on each top N: first AlMe₂Cl monomer binds at N–H and loses Me as CH₄; and in this step the radical R replaces the grafted group's Me, which leaves as a radical", "what_changes": "the radical R", "here": "NH₂"}], "method": {"slab": "The slab was cut from the bulk crystal, with 4 bilayers and the same ending on its back. That and the lowest 2 bilayers are held. The best arrangements from annealing with the learned potential PET-MAD-S were at most 0.01 eV lower in DFT. The cell has r²SCAN+rVV10's own lattice constants. For this record DFT relaxed all but the 72 held atoms of the slab's 149 (Al₄₉CH₃₈N₆₀Cl), in a periodic cell of 10.56 by 9.95 Å at 118° (0.93 nm²) that is 30 Å high. Any DFT that went into making the slab beforehand, as for its lattice constants, was done in our DFT code, another plane-wave PAW code.", "dft": "Plane-wave PAW DFT in VASP 6.6.1, with a cutoff of 500 eV, the Γ point alone, Gaussian smearing of 0.01 eV and a dipole correction. Each gas is one molecule in a box, at the same cutoff. The PAW datasets are VASP's Al, C_GW_new, Cl_h, H_GW and N_GW_new, whose projectors are applied in real space on slabs. Structures were converged on r²SCAN+rVV10's own forces, to 0.03 eV/Å unless a doubt says otherwise, by our optimiser, in which a learned potential only chooses the next point. Each energy is then a single point from a fresh start, with its total moment held at a whole number. Where a closed shell on a slab had orbitals that polarise easily, or a narrow gap, a start with opposed moments was tried too, and a triplet if that won, if the gap was narrow or, in r²SCAN+rVV10, if one atom had filled and empty levels close together. A molecule with a small gap was tried at other total moments. Other methods began from r²SCAN+rVV10's moments, and on a slab kept an open shell's total. The lowest state is given, and that search can miss a lower one. The values in HSE06-D3(BJ), rev-vdW-DF2 and RPBE are such single points on r²SCAN+rVV10's structures, and not those methods' own minima or saddles. RPBE has no dispersion term, so can put a state that dispersion binds, as it does a large adsorbed molecule, far too high. Short launches in RPBE start each run, seed its spins, and print the charges of r²SCAN+rVV10's orbitals, which they then hold still. Their energies and forces, of which VASP can warn, aren't used.", "search": "The radical was set down by rule at the most open site, and the path was sought in DFT from there. A wider search, with a learned potential, gave no path that DFT followed without other bonds changing. Each saddle has a negative curvature in DFT, and was followed down on both sides. Another path, or another reaction altogether, may exist.", "zero_point_terms": "They are harmonic, from the vibrations of 13 atoms at and around the reacting bonds, with all the others held. Each is for r²SCAN+rVV10's own states, and needn't suit a method whose value is between others. DFT's are from central differences of 0.03 Å, which soften the turning of an X–H, so that a free H₂'s or HF's reads up to about 200i cm⁻¹. "}, "known_errors": ["This sort of step hasn't been checked against measurements. Where 17 of our saddles' energies from the gas were set against experiments, mostly for small molecules on silicon and metals, r²SCAN+rVV10 was off by 0.38 eV on average (70% of their mean size), and too low in 16. On the same structures the error was 0.30 eV (55%) in rev-vdW-DF2, 0.28 eV (51%) in RPBE. These checks, and any counts of repeated searches, are from calculations in our DFT code, another code. On our DFT code's structures for 81 cases, VASP's barriers and energies differed from that code's by a mean 0.016 eV in r²SCAN+rVV10 (1.4% of their mean size), by 0.009 eV or less in HSE06-D3(BJ) and RPBE (under 1%), and by 0.031 eV in rev-vdW-DF2 (3%). In the 38 quickest of 64 cases that were repeated whole, r²SCAN+rVV10's values differed by a median 0.013 eV (1%). But three of those searches ended with another path or site, and had values up to fourfold, or 1.5 eV, apart.", "In our DFT code, a finer k-mesh moved barriers and reaction energies by under 0.01 eV on average (under 1%), and by 0.17 eV at most.", "Energies are electronic ones, extrapolated to no smearing, with no zero-point, thermal or entropy terms and no spin–orbit coupling. They hold for this slab and coverage, and the slab's size wasn't varied for this case."], "reacting_bonds": {"site_and_mechanism": "at the grafted Al", "bonds_to_form": ["Al144–N150"], "bonds_to_break": ["Al144–C145"]}, "outcome": "Two saddles were found on the path.", "values": [{"quantity": "barrier"}, {"quantity": "saddle's energy from the gas", "definition": "The energy of saddle 2 less that of the reactants apart. It's negative where the saddle lies below the gas's level.", "eV": {"r²SCAN+rVV10": 0.65, "HSE06-D3(BJ)": 0.77, "rev-vdW-DF2": 0.49, "RPBE": 1.0}, "agreement": "The slab's 3 methods with dispersion agree on the sign, and span 0.28 eV, or 43% of r²SCAN+rVV10's value. RPBE, without dispersion, has the same sign as r²SCAN+rVV10.", "zero_point_term_to_add_eV": {"r²SCAN+rVV10": 0.13}}, {"quantity": "reverse barrier"}, {"quantity": "adsorption energy"}, {"quantity": "reaction energy", "definition": "The energy of the products apart less that of the reactants apart. It's negative where the step releases energy. The surface after was relaxed from this path's end, and may not be in its lowest form.", "eV": {"r²SCAN+rVV10": -1.21, "HSE06-D3(BJ)": -1.11, "rev-vdW-DF2": -1.15, "RPBE": -1.12}, "agreement": "The slab's 3 methods with dispersion agree on the sign, and span 0.10 eV, or 8% of r²SCAN+rVV10's value. RPBE, without dispersion, has the same sign as r²SCAN+rVV10.", "zero_point_term_to_add_eV": {"r²SCAN+rVV10": 0.03}}, {"quantity": "reaction energy before anything leaves", "definition": "The energy of the path's end less that of the reactants apart.", "eV": {"r²SCAN+rVV10": -1.42, "HSE06-D3(BJ)": -1.33, "rev-vdW-DF2": -1.35, "RPBE": -1.04}, "agreement": "The slab's 3 methods with dispersion agree on the sign, and span 0.09 eV, or 6% of r²SCAN+rVV10's value. RPBE, without dispersion, has the same sign as r²SCAN+rVV10.", "zero_point_term_to_add_eV": {"r²SCAN+rVV10": 0.07}}, {"quantity": "desorption energy of what leaves", "definition": "The energy of the products apart less that of the path's end. It includes the surface's relaxation afterwards, and no barrier to it was searched for.", "eV": {"r²SCAN+rVV10": 0.21, "rev-vdW-DF2": 0.2, "RPBE": -0.08}, "zero_point_term_to_add_eV": {"r²SCAN+rVV10": -0.04}}], "notes": ["A separate search over sites and conformers found no product of this equation alone that lies more than 0.05 eV below this path's.", "HSE06-D3(BJ)'s exact exchange is on VASP's coarser grid (PRECFOCK = Fast). "], "states": {"about": "All of these are r²SCAN+rVV10's, unless a key names another method. An atom's number is its place in the cell, and a bonded neighbour is any atom within about 1.3 times the sum of the covalent radii, which at a saddle can be a mere contact. Energies count from the surface before the step, with any arriving gas far away. An imaginary wavenumber is from DFT's curvature along a direction that the optimiser's model gave, so its size is roughly a lower limit. Stiff vibrations are the harmonic ones above 1300 cm⁻¹, of the atoms around the reacting bonds alone. An atom's moment is that within its Voronoi cell. A slab's gap and edges are those of the whole thin slab at its k-points, surface states and underside included, so they aren't the material's own. Where a molecule has no bound empty level, its LUMO is a state of its box. The dipole is the whole cell's, and is positive where its positive end is on top. Bader's charges are from VASP's smooth valence density, in basins that critic2 found, and in tests lay up to 0.23 e from those of our DFT code (about 6% of Si's, and 10% of H's). ", "in_order": [{"state": "the surface before the step", "is": "a minimum", "lengths_Å": {"Al144–C145": 1.97}, "stiff_vibrations_per_cm": [1442, 1462, 1484, 2990, 3061, 3078, 3270, 3364], "bonded_neighbours_Å": {"Al144": "N94 1.91, N103 1.93, C145 1.97, Cl149 2.20", "C145": "H147 1.09, H148 1.10, H146 1.10, Al144 1.97"}, "bader_charges_e": {"Al144": 2.37, "C145": -0.67}, "gap_eV": {"r²SCAN+rVV10": 4.19, "HSE06-D3(BJ)": 4.94}, "band_edges_from_the_vacuum_eV": {"r²SCAN+rVV10": {"highest_filled": -5.77, "lowest_empty": -1.59}, "HSE06-D3(BJ)": {"highest_filled": -6.44, "lowest_empty": -1.5}}, "dipole_e_Å": -0.25}, {"state": "the arriving gas", "is": "a molecule of NH₂", "stiff_vibrations_per_cm": [1527, 3339, 3430], "bonded_neighbours_Å": {"N150": "H151 1.03, H152 1.03"}, "bader_charges_e": {"N150": -0.76}, "moments_muB": {"molecule": 1.0}, "homo_lumo_gap_eV": {"r²SCAN+rVV10": 3.94, "HSE06-D3(BJ)": 5.16}}, {"state": "the path's start", "is": "a minimum", "lengths_Å": {"Al144–N150": 3.89, "Al144–C145": 1.97}, "bonded_neighbours_Å": {"Al144": "N94 1.90, N103 1.92, C145 1.97, Cl149 2.21", "C145": "H147 1.09, H148 1.10, H146 1.10, Al144 1.97", "N150": "H152 1.03, H151 1.03"}, "bader_charges_e": {"Al144": 2.37, "C145": -0.59, "N150": -0.82, "sum over the atoms from the gas": 0.0}, "moments_muB": {"cell": 1.0, "N150": 0.84}, "gap_eV": {"r²SCAN+rVV10": 1.58, "HSE06-D3(BJ)": 2.69}, "dipole_e_Å": -0.03}, {"state": "saddle 1", "is": "a saddle", "energy_eV": 0.25, "lengths_Å": {"Al144–N150": 2.22, "Al144–C145": 2.03}, "angles_deg": {"C145–Al144–N150": 72}, "bonded_neighbours_Å": {"Al144": "N103 1.91, N94 2.04, N150 2.22, C145 2.03, Cl149 2.21", "C145": "H147 1.09, H146 1.09, H148 1.09, Al144 2.03", "N150": "H151 1.02, H152 1.02, Al144 2.22"}, "bader_charges_e": {"Al144": 2.4, "C145": -0.45, "N150": -1.0}, "moments_muB": {"cell": 1.0, "N150": 0.67, "C145": 0.14}, "gap_eV": {"r²SCAN+rVV10": 1.51, "HSE06-D3(BJ)": 2.48}, "dipole_e_Å": 0.13}, {"state": "intermediate 1", "is": "a minimum", "energy_eV": 0.24, "lengths_Å": {"Al144–N150": 2.12, "Al144–C145": 2.05}}, {"state": "saddle 2", "is": "a saddle", "energy_eV": 0.65, "lengths_Å": {"Al144–N150": 1.88, "Al144–C145": 2.78}, "angles_deg": {"C145–Al144–N150": 61}, "imaginary_wavenumber_per_cm": 223, "bonded_neighbours_Å": {"Al144": "N150 1.88, N103 1.92, N94 2.02, Cl149 2.22", "C145": "H147 1.08, H146 1.08, H148 1.08", "N150": "H151 1.01, H152 1.01, Al144 1.88"}, "bader_charges_e": {"Al144": 2.39, "C145": -0.2, "N150": -1.4}, "moments_muB": {"cell": 1.0, "C145": 0.49, "N150": 0.32}, "gap_eV": {"r²SCAN+rVV10": 2.1, "HSE06-D3(BJ)": 2.94}, "dipole_e_Å": -0.04}, {"state": "the path's end", "is": "a minimum", "energy_eV": -1.42, "lengths_Å": {"Al144–N150": 1.85, "Al144–C145": 5.48}, "bonded_neighbours_Å": {"Al144": "N150 1.85, N94 1.94, N103 2.06, N105 2.19, Cl149 2.24", "C145": "H148 1.08, H146 1.08, H147 1.08", "N150": "H151 1.02, H152 1.02, Al144 1.85"}, "bader_charges_e": {"Al144": 2.43, "C145": -0.2, "N150": -1.55}, "moments_muB": {"cell": 1.0, "C145": 0.7}, "gap_eV": {"r²SCAN+rVV10": 3.13, "HSE06-D3(BJ)": 4.0}, "dipole_e_Å": -0.28, "other_bonds_since_the_reactants": "N105–Al144 formed"}, {"state": "the surface after the step", "is": "a minimum", "lengths_Å": {"Al144–N150": 1.85}, "stiff_vibrations_per_cm": [1518, 1582, 3309, 3408, 3469, 3537], "bonded_neighbours_Å": {"Al144": "N150 1.85, N94 1.94, N103 2.06, N105 2.18, Cl149 2.24", "N150": "H151 1.01, H152 1.02, Al144 1.85"}, "bader_charges_e": {"Al144": 2.43, "N150": -1.56}, "gap_eV": {"r²SCAN+rVV10": 4.05, "HSE06-D3(BJ)": 4.84}, "band_edges_from_the_vacuum_eV": {"r²SCAN+rVV10": {"highest_filled": -5.7, "lowest_empty": -1.65}, "HSE06-D3(BJ)": {"highest_filled": -6.36, "lowest_empty": -1.53}}, "dipole_e_Å": -0.28, "other_bonds_since_the_reactants": "N105–Al144 formed"}, {"state": "the leaving gas", "is": "a molecule of CH₃", "stiff_vibrations_per_cm": [1388, 1392, 3103, 3288, 3292], "bonded_neighbours_Å": {"C145": "H146 1.08, H147 1.08, H148 1.08"}, "bader_charges_e": {"C145": -0.06}, "moments_muB": {"molecule": 1.0, "C145": 0.73}, "homo_lumo_gap_eV": {"r²SCAN+rVV10": 3.83, "HSE06-D3(BJ)": 4.4}}]}, "structures": {"about": "Positions in Å of the reacting groups and the atoms that hold them, with the vacuum along +z. The slab is periodic in its plane, so two bonded atoms may be printed a cell apart. The minima and saddles are r²SCAN+rVV10's.", "the path's start": "N94 2.05 6.07 17.58; N103 0.94 8.26 19.26; N105 3.36 3.78 19.22; Al144 1.90 6.60 19.40; C145 3.40 6.91 20.65; H146 3.03 7.61 21.41; H147 4.36 7.30 20.30; H148 3.62 5.97 21.18; Cl149 0.57 5.27 20.55; N150 -0.41 8.16 22.12; H151 -0.32 7.15 22.30; H152 0.15 8.58 22.87", "saddle 1": "N94 2.03 6.09 17.67; N103 0.89 8.34 19.22; N105 3.37 3.70 19.23; Al144 1.75 6.68 19.61; C145 3.58 6.69 20.49; H146 3.95 7.61 20.96; H147 4.25 6.44 19.67; H148 3.66 5.89 21.23; Cl149 0.46 5.07 20.40; N150 1.53 7.45 21.68; H151 1.69 6.79 22.44; H152 2.00 8.32 21.96", "saddle 2": "N94 2.04 6.10 17.71; N103 0.83 8.34 19.20; N105 3.38 3.77 19.27; Al144 1.67 6.67 19.62; C145 4.20 6.87 20.76; H146 4.34 7.66 21.49; H147 4.83 6.94 19.89; H148 4.17 5.87 21.19; Cl149 0.42 4.99 20.34; N150 1.82 7.23 21.40; H151 2.03 6.59 22.15; H152 2.19 8.14 21.66", "the path's end": "N94 2.04 6.07 17.48; N103 0.99 8.06 19.26; N105 3.04 4.35 19.31; Al144 2.01 6.28 19.41; C145 6.50 8.47 21.67; H146 6.95 9.41 21.36; H147 5.65 8.07 21.12; H148 6.88 7.95 22.54; Cl149 0.42 5.31 20.64; N150 3.39 7.00 20.42; H151 3.83 6.32 21.02; H152 3.09 7.74 21.04"}, "run_times": ["search for the lowest product with the learned potential PET-MAD and D3(BJ), 2 runs (152 to 154 atoms): 444 to 660 s each on 16 vCPUs (AMD EPYC).", "first guesses at the step's saddles with the learned potential PET-MAD and D3(BJ) (154 atoms): 395 s on 16 vCPUs (Intel Xeon).", "relaxations with a learned potential, and not DFT (149 atoms): 42 s on one shared H100.", "checks of the proposed structures with the learned potential PET-MAD and D3(BJ) (154 atoms): 62 s on 8 vCPUs (AMD EPYC).", "r²SCAN+rVV10 relaxation in VASP, with the learned potential PET-MAD choosing the steps, 14 runs (144 to 149 atoms): 223 to 659 s each on 32 vCPUs (AMD EPYC, Intel Xeon).", "r²SCAN+rVV10 single point in VASP, after a rough start in RPBE, 19 runs (144 to 152 atoms): 198 to 678 s each on 32 vCPUs (AMD EPYC, Intel Xeon).", "r²SCAN+rVV10 relaxation of a molecule in VASP, with the learned potential PET-MAD choosing the steps, 6 runs (3 to 10 atoms): 165 to 507 s each on 8 vCPUs (AMD EPYC, Intel Xeon).", "r²SCAN+rVV10 single point of a molecule in VASP, after a rough start in RPBE, 3 runs (3 to 10 atoms): 121 to 290 s each on 8 vCPUs (AMD EPYC, Intel Xeon).", "search for the step's paths with the learned potential PET-MAD and D3(BJ) (152 atoms): 9,010 s on 16 vCPUs (AMD EPYC).", "rev-vdW-DF2 single point of a molecule in VASP, after a rough start in RPBE, 2 runs (3 to 4 atoms): 164 to 196 s each on 8 vCPUs (AMD EPYC).", "RPBE single point of a molecule in VASP, after a rough start in RPBE, 2 runs (3 to 4 atoms): 84 to 101 s each on 8 vCPUs (AMD EPYC, Intel Xeon).", "HSE06-D3(BJ) single point of a molecule in VASP, after a rough start in RPBE, 2 runs (3 to 4 atoms): 76 to 79 s each on 8 vCPUs (AMD EPYC, Intel Xeon).", "rev-vdW-DF2 single point in VASP, after a rough start in RPBE, 8 runs (148 to 152 atoms): 143 to 342 s each on 16 vCPUs (AMD EPYC, Intel Xeon).", "RPBE single point in VASP, after a rough start in RPBE, 8 runs (148 to 152 atoms): 141 to 332 s each on 16 vCPUs (AMD EPYC, Intel Xeon).", "HSE06-D3(BJ) single point in VASP, after a rough start in RPBE, 8 runs (148 to 152 atoms): 357 to 1,237 s each on 32 vCPUs (AMD EPYC, Intel Xeon).", "r²SCAN+rVV10 force constants by finite differences in VASP, 8 runs (148 to 152 atoms): 2,322 to 10,958 s each on 32 vCPUs (AMD EPYC, Intel Xeon).", "r²SCAN+rVV10 force constants by finite differences in VASP, 2 runs (3 to 4 atoms): 1,904 to 2,277 s each on 8 vCPUs (AMD EPYC, Intel Xeon).", "r²SCAN+rVV10 search for saddles and their ends in VASP, with the learned potential PET-MAD choosing the steps (152 atoms): 13,248 s on 32 vCPUs (AMD EPYC)."]}